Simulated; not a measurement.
{"formula": "HfSn2", "space_group": "P6_222", "property": "electron–phonon coupling and superconductivity", "method": {"name": "Harmonic phonons and their coupling to the electrons by linear response in PBEsol, with spin–orbit coupling, and then the isotropic Eliashberg equations, with an assumed μ* of 0.13, the conventional value (arXiv:cond-mat/9604124), which we take at the phonons' root mean square energy", "program": "dft", "known_error": "In our tests on 11 heavy superconductors it gave 0.4 to 3.4 times the measured transition temperatures, and typically 0.8 times."}, "notes": ["The mesh of phonons stands for a supercell 15 Å wide. The electrons' smearing of 0.4 eV, with which the phonons were calculated, can hide a weak charge-density wave. For the sums over the Fermi surface, the phonons and their coupling were interpolated onto a much denser mesh.", "With an eighth of the points on the mesh for the Fermi surface, λ comes out within 1%. The full mesh's density of states is within 3% of the converged one. The phonons' own mesh wasn't refined. At q = (0.5, 0, 0) and q = (0.5, 0, 0.5) in the reciprocal axes of the cell that is given, where a distortion would double the primitive cell, the phonons are merely interpolated, so an instability there could be missed.", "A transition temperature of zero means that none was found down to 0.1 K.", "It's in PBEsol since we don't run r²SCAN's linear response with spin–orbit coupling."], "caution": "Some of these results are doubtful; see the notes after them.", "structure": {"cell": {"a": 5.505, "c": 7.637}, "sites": [["Hf", "3c", 0.5, 0, 0], ["Sn", "6i", 0.1673, 0.3346, 0]], "relaxed_in": "r²SCAN", "starting_structure": "a calculated one from the Materials Project"}, "values": {"electron_phonon_coupling_lambda": 0.34, "lambda_by_the_element_that_moves": {"Hf": 0.13, "Sn": 0.21}, "three_lowest_branches_share_of_lambda_percent": 20, "most_strongly_coupled_share_of_the_zone_that_gives_half_of_lambda_percent": 47, "superconducting_temperature_K": 0.0, "superconducting_temperature_at_other_mu_star_K": {"0.10": 0.17, "0.16": 0}, "superconducting_temperature_anisotropic_K": 0.0, "sommerfeld_coefficient_with_phonon_enhancement_mJ_per_K2_per_mol_of_formula_units": 3.9, "states_of_both_spins_at_fermi_level_per_eV_per_atom": 0.42, "plasma_energy_eV": 4.5, "root_mean_square_fermi_speed_1e6_m_per_s": 0.64, "coupling_weighted_logarithmic_mean_phonon_energy_meV": 12, "coupling_weighted_root_mean_square_phonon_energy_meV": 14, "lambda_times_mean_square_phonon_energy_meV2": 63, "phonon_energy_below_which_half_of_lambda_lies_meV": 12, "highest_phonon_energy_meV": 24}, "ground_state": {"method": "r²SCAN", "program": "dft", "energy_above_hull_meV_per_atom": 0, "magnetic_order": "none"}, "notes_on_the_results": {"notes": ["The values aren't for the structure given, but for the one to which it relaxes again in PBEsol without spin–orbit coupling, where its volume is 2.2% smaller."]}, "run_times": {"this_property": ["PBEsol single point, 2 runs (9 atoms): 7 s (48 k-points) and 10 s (567 k-points) on 4 vCPUs (AMD EPYC).", "PBEsol relaxation (9 atoms, 245 k-points, 5 steps): 11 s on 4 vCPUs (AMD EPYC).", "PBEsol relaxation (9 atoms, 567 k-points, 4 steps): 11 s on 16 vCPUs (AMD EPYC).", "PBEsol+SOC DFPT electron–phonon coupling with its ground state, Boltzmann resistivity and Eliashberg equations (9 atoms, 144 k-points, 18-point q-mesh, 3,888-point fine k- and q-mesh): 34 min on 60 vCPUs (Intel Xeon).", "Together these used 34 vCPU-hours."]}}